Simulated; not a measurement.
{"series": "A molecule parts over two of the surface's atoms (the etchant: HF; the surface: chlorinated α-Al₂O₃(0001), with 5.1 terminal Cl and 5.1 bridging OH per nm²; the site: 1; the cation's halogens: Cl; the atoms to which its halves are drawn: Al and OH)", "what_changes": "the proton's relay", "about": "These values are gathered from the members' own records, and the series may have further members that aren't given here. A pair of members is compared in the methods that have both. The methods disagree on it if two put it in opposite orders, each by more than any stated margin, and it's otherwise too close to tell if one is within that margin. Signs are counted likewise. A percentage is null where the mean size is within the margin. Agreement between methods doesn't show that they're right.", "quantities": [{"quantity": "the adsorption energy, in eV", "methods_and_checks": ["Plane-wave PAW DFT on slabs in VASP 6.6.1, with no zero-point terms. A learned potential proposed the structures, r²SCAN+rVV10 converged them, and any other method is a single point on those. This sort of step hasn't been checked against measurements. Where 17 saddles from the same search were set against experiments, mostly for small molecules on silicon and metals, r²SCAN+rVV10's energy from the gas was off by 0.38 eV on average (70% of their mean size), and too low in 16. These checks, and any counts of repeated searches, are from calculations in our DFT code, another code. The quickest 26 of 28 steps that were searched afresh in both codes had the same sort of outcome, though in one a search found only a part of the path. Their r²SCAN+rVV10 barriers and other energies differed by a mean 0.018 eV (under 2%), and by at most 0.05 eV but for two reaction energies (0.13 and 0.28 eV), whose searches probably found different products. The other 2 weren't compared. RPBE has no dispersion term, so can put a state that dispersion binds, as it does a large adsorbed molecule, far too high. The methods' agreement is therefore also counted without it."], "members": [{"member": "HF", "note": "Its own record lists a doubt.", "r²SCAN+rVV10": -1.02, "HSE06-D3(BJ)": -0.83, "rev-vdW-DF2": -0.9, "RPBE": -0.07}, {"member": "none", "r²SCAN+rVV10": -0.52, "HSE06-D3(BJ)": -0.42, "rev-vdW-DF2": -0.46, "RPBE": -0.05}], "agreement": {"margin": 0.03, "all methods but RPBE": {"on_each_member's_sign": {"agree": 2, "disagree": 0}, "on_each_pair's_order": {"agree": 1, "disagree": 0}}, "all methods": {"on_each_member's_sign": {"agree": 2, "disagree": 0}, "on_each_pair's_order": {"agree": 0, "disagree": 0, "too_close_to_tell": 1}}, "HSE06-D3(BJ) against r²SCAN+rVV10": {"on_each_member's_sign": {"agree": 2, "disagree": 0}, "on_each_pair's_order": {"agree": 1, "disagree": 0}, "mean_difference": 0.145, "mean_absolute_difference_as_percent_of_the_mean_size": 18.8, "mean_absolute_difference_in_changes_between_members_as_percent_of_their_mean_size": 18.0}, "rev-vdW-DF2 against r²SCAN+rVV10": {"on_each_member's_sign": {"agree": 2, "disagree": 0}, "on_each_pair's_order": {"agree": 1, "disagree": 0}, "mean_difference": 0.09, "mean_absolute_difference_as_percent_of_the_mean_size": 11.7, "mean_absolute_difference_in_changes_between_members_as_percent_of_their_mean_size": 12.0}, "RPBE against r²SCAN+rVV10": {"on_each_member's_sign": {"agree": 2, "disagree": 0}, "on_each_pair's_order": {"agree": 0, "disagree": 0, "too_close_to_tell": 1}, "mean_difference": 0.71, "mean_absolute_difference_as_percent_of_the_mean_size": 92.2, "mean_absolute_difference_in_changes_between_members_as_percent_of_their_mean_size": 96.0}}}, {"quantity": "the reaction energy, in eV", "methods_and_checks": ["Plane-wave PAW DFT on slabs in VASP 6.6.1, with no zero-point terms. A learned potential proposed the structures, r²SCAN+rVV10 converged them, and any other method is a single point on those. This sort of step hasn't been checked against measurements. Where 17 saddles from the same search were set against experiments, mostly for small molecules on silicon and metals, r²SCAN+rVV10's energy from the gas was off by 0.38 eV on average (70% of their mean size), and too low in 16. These checks, and any counts of repeated searches, are from calculations in our DFT code, another code. The quickest 26 of 28 steps that were searched afresh in both codes had the same sort of outcome, though in one a search found only a part of the path. Their r²SCAN+rVV10 barriers and other energies differed by a mean 0.018 eV (under 2%), and by at most 0.05 eV but for two reaction energies (0.13 and 0.28 eV), whose searches probably found different products. The other 2 weren't compared. RPBE has no dispersion term, so can put a state that dispersion binds, as it does a large adsorbed molecule, far too high. The methods' agreement is therefore also counted without it. A relay comes back unchanged, so it can't change this energy. Any differences here only show which forms of the surface and the product each case's search found."], "members": [{"member": "HF", "note": "Its own record lists a doubt.", "r²SCAN+rVV10": -0.11, "HSE06-D3(BJ)": -0.03, "rev-vdW-DF2": -0.13, "RPBE": -0.34}, {"member": "none", "r²SCAN+rVV10": -0.11, "HSE06-D3(BJ)": -0.02, "rev-vdW-DF2": -0.13, "RPBE": -0.34}], "agreement": {"margin": 0.03, "all methods but RPBE": {"on_each_member's_sign": {"agree": 0, "disagree": 0, "too_close_to_tell": 2}, "on_each_pair's_order": {"agree": 0, "disagree": 0, "too_close_to_tell": 1}}, "all methods": {"on_each_member's_sign": {"agree": 0, "disagree": 0, "too_close_to_tell": 2}, "on_each_pair's_order": {"agree": 0, "disagree": 0, "too_close_to_tell": 1}}, "HSE06-D3(BJ) against r²SCAN+rVV10": {"on_each_member's_sign": {"agree": 0, "disagree": 0, "too_close_to_tell": 2}, "on_each_pair's_order": {"agree": 0, "disagree": 0, "too_close_to_tell": 1}, "mean_difference": 0.085, "mean_absolute_difference_as_percent_of_the_mean_size": 77.3, "mean_absolute_difference_in_changes_between_members_as_percent_of_their_mean_size": null}, "rev-vdW-DF2 against r²SCAN+rVV10": {"on_each_member's_sign": {"agree": 2, "disagree": 0}, "on_each_pair's_order": {"agree": 0, "disagree": 0, "too_close_to_tell": 1}, "mean_difference": -0.02, "mean_absolute_difference_as_percent_of_the_mean_size": 18.2, "mean_absolute_difference_in_changes_between_members_as_percent_of_their_mean_size": null}, "RPBE against r²SCAN+rVV10": {"on_each_member's_sign": {"agree": 2, "disagree": 0}, "on_each_pair's_order": {"agree": 0, "disagree": 0, "too_close_to_tell": 1}, "mean_difference": -0.23, "mean_absolute_difference_as_percent_of_the_mean_size": 209.1, "mean_absolute_difference_in_changes_between_members_as_percent_of_their_mean_size": null}}}]}